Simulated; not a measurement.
{"formula": "VRh2Ir", "space_group": "Cmcm", "property": "optical response and colour of a metal", "method": {"name": "r²SCAN", "program": "dft", "known_error": "In our tests on 21 metals, its reflectance near 633 nm missed the measured one by 4 percentage points in the median, but by 19 to 28 in copper, TiN and AuAl₂, and in an earlier test by 38 in VN."}, "notes": ["The spectrum is that of independent particles, without local fields or spin–orbit coupling. The free electrons' damping isn't calculated, but taken as 0.1 eV. The transitions between bands are smeared by 0.1 eV, and their lifetimes, which would smooth peaks and dips, are left out.", "A reflectance is a flat surface's at normal incidence, and the colour is that of its mirror reflection in daylight. They and ε are means over polarisations. The film is free-standing and has that mean ε, and the sunlight is AM1.5G. The sphere is far smaller than the wavelength, and a value for a range is a mean over photon energy.", "The lowest plasmon is taken as the first energy at which ε₁ rises through zero with an ε₂ under 2, or under 5 if that zero is sharp. The strongest peak of energy loss can lie far higher. Over 8 eV ε₁ often grazes zero, so the plasmon can be many eV wide, and another zero could have counted. Its energy hasn't been tested against measurement."], "values": {"unscreened_plasma_energy_of_free_electrons_eV": 5.06, "least_unscreened_plasma_energy_over_polarisations_eV": 4.81, "polarisation_of_plasmon_and_onset": "along c", "lowest_plasmon_eV": 9.47, "interband_onset_eV": null, "reflectance_percent": {"450 nm": 72, "550 nm": 72, "633 nm": 69, "650 nm": 69}, "permittivity_at_633_nm": {"ε1": 8.3, "ε2": 65}, "interband_ε2": {"0.5 eV": 53, "0.75 eV": 46, "1 eV": 39, "1.25 eV": 48, "1.5 eV": 56, "2 eV": 64, "3 eV": 30, "5 eV": 8.3}, "colour_CIELAB": {"L*": 88, "a*": -1, "b*": -1, "C*": 2}, "sunlight_absorbed_by_an_opaque_piece_percent": 32, "daylight_through_a_10_nm_film_percent": 5, "width_of_hyperbolic_range_eV": 0.0, "absorption_of_a_small_sphere_in_water_um2_per_um3": {"400 to 700 nm": 5.2, "700 to 1350 nm": 2.1}, "mean_interband_ε2_from_800_to_2500_nm": 47}, "structure": {"cell": {"a": 5.372, "b": 9.376, "c": 4.298}, "sites": [["V", "4c", 0, 0.169, 0.25], ["Rh", "8g", 0.2491, 0.9169, 0.25], ["Ir", "4c", 0, 0.6678, 0.25]], "relaxed_in": "r²SCAN", "starting_structure": "a calculated one from the Open Quantum Materials Database"}, "ground_state": {"method": "r²SCAN", "program": "dft", "energy_above_hull_meV_per_atom": 0, "magnetic_order": "none"}, "notes_on_the_results": {"notes": ["The free electrons' plasma energy is 5.06 eV (4.8 along a, 4.8 along b and 5.5 along c). The plasmon is given for light polarised along c, where the crystal conducts best. That polarisation's ε₁ first rises through zero at 0.76 eV, but with an ε₂ of 35 that is too damped to count as a plasmon. The lowest zero that is sharp, or has little loss, is the plasmon at 9.47 eV.", "Up to 8 eV, the mean ε₂ of the transitions between bands has a local peak of 65 at 1.9 eV. For light polarised along c, the ε₂ of the transitions between bands is already over 1 at 0.3 eV, the lowest energy that is looked at, so no onset is given. A clear window, in which it stays under 1 just above the plasmon, is looked for only where the plasmon lies under 5 eV.", "At 633 nm, depending on the polarisation, it reflects 67% along a, 68% along b and 72% along c, a contrast of 5 points.", "The absorption of a small sphere of it in water has no strong, clear peak between 0.5 and 5 eV, but rises to 45 μm² per μm³ by 5 eV. The sphere's plasmon needs ε₁ near −3.5 and a small ε₂.", "From 1.99 eV to 2.19 eV, ε₁ is negative for one polarisation and positive for another, and that is the widest of several such stretches. But to count as hyperbolic it has to be larger in size than ε₂ in both, and no such range is 0.05 eV wide. Within that stretch it comes nearest at 2.10 eV, where ε is 7.7 + 61i along a, 3.8 + 60i along b and −8.3 + 68i along c."]}, "run_times": {"this_property": ["r²SCAN single point with independent-particle optics (8 atoms, 576 k-points, 288-point k-mesh for the optics, 140 bands, k·p interpolation between the k-points): 2.6 min on 4 vCPUs (Intel Xeon)."]}}